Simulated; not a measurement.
{"formula": "Rb2LiMnBr5", "space_group": "Cmc2_1", "property": "magnetic ground state among collinear orders", "method": {"name": "r²SCAN+U+rVV10 (U = 1.7 eV on Mn)", "program": "dft", "known_error": "On oxides and halides with a U in our tests, it told rightly whether a magnet has a net moment or is an antiferromagnet in 158 of 184, missed measured ordered moments by 0.3 μB on average, and gave an order to 10 of 11 that really have none. Its competing phases and elements may have used any of our builds. Put on one zero, their energies agreed within 0.13 meV per atom in nine of ten, but about one magnetic run in fifty ended in another state."}, "notes": ["The moments are spins alone, and a site's is that within a sphere whose radius is about 0.4 of its atom's shortest bond.", "In our tests on five chlorides and bromides, the gap in r²SCAN with a U was up to 1.5 eV too narrow."], "caution": "Some of these results are doubtful; see the notes after them.", "values": {"magnetic_order": "antiferromagnetic", "kind_of_order_is_decided_in_this_method": true, "net_moment_μB_per_formula_unit": 0.0, "site_moments_μB": {"Mn": [4.53, -4.53]}, "list_of_orders": [{"order": "the ground state's order (spins opposed in all of the Mn–Mn pairs at 4.22 Å, half at 7.28 Å and half at 9.93 Å)", "energy_meV_per_magnetic_atom": -1.2}, {"order": "spins opposed in none of the Mn–Mn pairs at 4.22 Å, all at 7.28 Å and all at 9.93 Å", "energy_meV_per_magnetic_atom": -0.2}, {"order": "spins opposed in none of the Mn–Mn pairs at 4.22 Å, all at 7.28 Å and none at 9.93 Å", "energy_meV_per_magnetic_atom": -0.1}, {"order": "spins opposed in none of the Mn–Mn pairs at 4.22 Å, half at 7.28 Å and all at 9.93 Å", "energy_meV_per_magnetic_atom": -0.1}, {"order": "parallel spins", "energy_meV_per_magnetic_atom": 0}]}, "structure": {"cell": {"a": 4.221, "b": 19.412, "c": 13.55}, "sites": [["Rb", "4a", 0, 0.1103, 0], ["Rb", "4a", 0, 0.1303, 0.3795], ["Li", "4a", 0, 0.4342, 0.2421], ["Mn", "4a", 0, 0.2085, 0.6671], ["Br", "4a", 0, 0.0709, 0.6419], ["Br", "4a", 0, 0.284, 0.0357], ["Br", "4a", 0, 0.3069, 0.3048], ["Br", "4a", 0, 0.3416, 0.6864], ["Br", "4a", 0, 0.4994, 0.3944]], "relaxed_in": "r²SCAN+U+rVV10 (U = 1.7 eV on Mn)", "starting_structure": "a calculated one from the Alexandria database"}, "ground_state": {"method": "r²SCAN+U+rVV10", "program": "dft", "energy_above_hull_meV_per_atom": 21}, "notes_on_the_results": {"notes": ["By their coarse meshes of k-points, the list's energies can be several meV off.", "Spins are opposed in all of the Mn–Mn pairs at 4.22 Å. The spins form (110) layers 1.7 to 2.4 Å apart, two up and two down.", "This is the lowest state found from seven collinear starts. The list's distances and energies, per Mn, are from rougher runs with fewer k-points, on the structure relaxed from parallel spins. With the full k-points, and relaxed only where that promised a gain, this state lies 1.2 meV per Mn below parallel spins. Relaxing this order promised next to no gain, so its structure is the one to which the parallel start relaxed. The list leaves out further states, from −0.1 up."]}}